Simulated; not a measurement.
{"material": "amorphous Al₀.₈Zr₀.₂O₁.₆ on Ge₇Sn", "family": "amorphous insulators on silicon, germanium and other cubic channels", "design": {"channel": "Ge7Sn", "host": "Al", "guest": "Zr", "share": 0.2, "nitrogen": 0}, "what": "band alignment of amorphous Al₀.₈Zr₀.₂O₁.₆ and Ge₇Sn(001), as the mean of 10 stacks", "method": "A stack is periodic, with two abrupt interfaces on Ge₇Sn(001), and has no native oxide, interlayer or hydrogen. No fixed charge is added. The insulator has just enough extra anions to take the electrons of the faces' cut bonds. The channel is an unstrained, ordered cell of eight atoms, and not a random alloy. The insulator was melted and quenched between the faces by the learned potential PET-MAD, with every mass set to 25 u, under restraints that keep the channel whole, its back bonds free of anions, the anions apart and the film unpolarised. Then r²SCAN relaxed it for up to about eight steps at one k-point, with the channel's inner planes held, and lined up the two sides by the potentials at their atoms. The insulator's edges are medians over 6 cells of the glass alone, which PET-MAD quenched and r²SCAN relaxed. They are from PBE0 with 1/ε∞ of exact exchange, in one snapshot of PET-MAD's zero-point and 300 K vibrations. The channel's edges are HSE06's at r²SCAN's lattice, with the valence edge raised as spin–orbit coupling raises r²SCAN's. The code is our DFT code, but for the channel's lattice and spin–orbit shift and the glass's ε∞, which are VASP's. VASP is version 6.6.1, in our patched build r9 for the channel, and our patched build r10 for the permittivity. Stacks and cells of the glass are tested by their structures, with limits of our own, and those that fail are left out of the means. A stack fails if no chain of bonds leads through its insulator, if it holds a molecule of N₂, or if it partly crystallised. A cell of the glass fails for either of the last two reasons, and also counts as partly crystallised if neighbouring cations' bond-order vectors q₆ overlap by over 0.5 on average. One with a bond between two anions is also run in r²SCAN on 2×2×2 k-points, and fails unless it has a gap of at least 0.5 eV there. Any that fail several tests are counted under only one. The method's own check against measurements was made without these tests. In 3 of the 6 cells of the glass that count, the conduction edge passes over a different number of empty levels in the snapshot than at rest, so its shift with the vibrations is partly a change of level. PET-MAD gives forces in two ways, as the gradient of its energy and by a quicker direct prediction, which needn't agree with it. The glass alone was quenched with the gradient. The stacks, and the glasses in the method's own check against measurements, were quenched with the direct forces. On average, the middles of the stacks' films are 96% as dense as the glass. In 1 of the 10 stacks that count, the potential bends inside the channel as if that had lost electrons to the film. The optical permittivity is from r²SCAN in VASP.", "check_against_measurements": {"summary": "This method failed its check, against internal photoemission from one group on 12 channels and photoemission from seven groups on silicon. Between channels, a change in the insulator's conduction edge over the channel's valence edge was 0.68 eV off (root mean square), where 0.5 was allowed and predicting no change gives 0.70. A change of insulator was 0.69 eV off for electrons, against 0.64, and 0.87 for holes, against 0.92. Without silica, both were about twice as far off as predicting no change. Against internal photoemission, the conduction edges of insulators other than silica lay 0.5 eV too low on silicon, on average, and 0.5 eV too high on germanium. Barriers for holes were 0.7 eV too high on average, and Al₂O₃'s and HfO₂'s on silicon 0.9 to 2.3 eV too high. Nine of the alloy channels weren't compared, SiGe among them. The channel's gap, which the barrier for electrons subtracts, is unchecked, as are the density, the permittivity and the bonds.", "properties": {}}, "caveats": ["The potential feels no long-range field, and it sets where the ions near the interface end up, and so the interface's dipole. Melting eight pairs again in r²SCAN moved their mean barriers by up to 0.7 eV, and the standard errors leave that out.", "A stack has a gap if r²SCAN gives it over 0.3 eV at its one k-point. The others are averaged in, and the mean is unsound if they are the majority.", "By our own rule, a cell is partly crystallised if its cations' strongest Bragg peak is over half a perfect crystal's. Glassy ones have 0.15 to 0.4 of it, and some lie between.", "The hybrid's gaps of these glasses can miss those of real films by about 2 eV either way. Silica's is 9.9 eV against a measured 8.9 (Afanas'ev and Stesmans, 2000)."], "caution": "Some of these results are doubtful; see the notes after them.", "against_photoemission": "This very pair wasn't compared. In the check's Al₂O₃ on Ge₇Sn, the insulator's conduction edge over the channel's valence edge is within 0.1 eV of one group's measured value, and the barrier for holes is 0.97 eV above what follows from that group's gap of the insulator. This design may miss by another amount.", "percent_of_stacks_with_a_gap": 80.0, "channel_gap_ev": 0.019, "values": {"electron_barrier_ev": 3.278, "hole_barrier_ev": 3.641, "insulator_gap_ev": 6.939, "density_g_cm3": 3.479, "optical_permittivity": 3.009}, "standard_errors_of_sampling": {"electron_barrier_ev": 0.143, "hole_barrier_ev": 0.15, "insulator_gap_ev": 0.103, "density_g_cm3": 0.034, "optical_permittivity": 0.024}, "standard_deviation_between_stacks_ev": 0.425, "with_the_glass_edges_from": {"r2scan": {"electron_barrier_ev": 2.575, "hole_barrier_ev": 2.067}, "hse06": {"electron_barrier_ev": 2.815, "hole_barrier_ev": 2.888}, "dielectric_dependent_pbe0_at_rest": {"electron_barrier_ev": 3.473, "hole_barrier_ev": 3.83}}, "tests_of_the_structures": {"stacks": {"calculated": 10, "passed": 10}, "cells_of_the_glass": {"calculated": 6, "passed": 6}}, "definitions": "The barrier for holes is the channel's valence edge less the insulator's, and that for electrons is the insulator's conduction edge less the channel's. By our own rule, the glass's valence edge passes over one filled level for every 20 anions, which in oxides usually puts it 0.2 to 0.7 eV under the highest, and with nitrogen can put it further. Its conduction edge passes over up to as many empty levels that are spread over fewer than ten atoms.", "notes_on_the_results": {"caveats": ["The channel has next to no gap in this calculation, and any that the real one has would lower the barrier for electrons."]}, "run_times": ["r²SCAN and HSE06 on the channel's crystal in our DFT code (8 atoms): 55 s on 16 vCPUs (Intel Xeon).", "melt and quench of the insulator on the channel with PET-MAD, 10 runs (260 atoms): 1,237 to 2,279 s each on 16 vCPUs (AMD EPYC).", "r²SCAN relaxation of the stack in our DFT code, 10 runs (260 atoms): 225 to 798 s each on 16 vCPUs (AMD EPYC, Intel Xeon).", "melt, quench and vibrations of the glass with PET-MAD, on its energy's gradient, 6 runs (117 atoms): 4,792 to 5,523 s each on 4 vCPUs (AMD EPYC).", "r²SCAN relaxation of the glass in our DFT code, 6 runs (117 atoms): 91 to 323 s each on 16 vCPUs (AMD EPYC, Intel Xeon).", "levels of the glass in our DFT code, once with HSE06 and twice with dielectric-dependent PBE0, 6 runs (117 atoms): 148 to 467 s each on 16 vCPUs (AMD EPYC, Intel Xeon)."]}